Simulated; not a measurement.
{"formula": "Ba2NpTiS6", "space_group": "Fm-3m", "property": "refractive index and optical absorption", "method": {"name": "r²SCAN+rVV10 by independent particles, moved to HSE06's gap, without excitons, local fields, phonons or spin–orbit coupling", "program": "dft", "known_error": "In our test on PbTe, whose gap spin–orbit coupling nearly closes, this method falsely made it a solar cell of 28% efficiency."}, "notes": ["Spin–orbit coupling, which is left out, splits a partly filled f shell, and may change the gap and this spectrum markedly.", "The onsets share the error of HSE06's gap. We have no test on such magnets, and in our tests on four magnetic dioxides of actinides HSE06 missed the measured gap by 0.3 eV on average.", "The remaining notes are on the crystal's structure and ground state.", "A partly filled 5f shell has several states in r²SCAN, and a calculation can end in one that is up to 0.1 eV per atom above the lowest, with another gap and another ranking of the magnetic orders.", "The ground state's moments on neptunium are the spins alone, without the orbital moments that spin–orbit coupling brings. The real moments on neptunium, and their order, may be quite different, or they may vanish.", "r²SCAN puts the filled 5f levels of neptunium too high and the empty ones too low, so the real gap may be much wider than r²SCAN's.", "The ground state's two gaps alone don't show whether spin–orbit coupling has inverted the bands.", "With spin–orbit coupling a gap in r²SCAN+rVV10 is usually too narrow, unless the bands are inverted, so it needn't be nearer the real one than the gap without.", "r²SCAN+rVV10 can choose the wrong magnetic order, or give one to a crystal that really has none."], "caution": "Some of these results are doubtful; see the notes after them.", "structure": {"cell": {"a": 10.007}, "sites": [["Ba", "8c", 0.25, 0.25, 0.25], ["Np", "4a", 0, 0, 0], ["Ti", "4b", 0.5, 0.5, 0.5], ["S", "24e", 0.2603, 0, 0]], "relaxed_in": "r²SCAN+rVV10", "starting_structure": "a calculated one from the Alexandria database"}, "values": {"refractive_index_at_long_wavelengths": 3.06, "electronic_permittivity": 9.34, "refractive_index_at_589_nm": 3.06, "abbe_number": null, "onset_of_direct_absorption_at_1_per_μm_eV": 1.18, "onset_above_band_gap_eV": 0.06, "onset_of_direct_absorption_at_10_per_μm_eV": 1.43, "direct_absorption_at_589_nm_per_μm": 17, "efficiency_of_an_ideal_solar_cell_0.5_μm_thick_by_direct_absorption_percent": 31.2}, "ground_state": {"method": "r²SCAN+rVV10", "program": "dft", "energy_above_hull_meV_per_atom": 68, "magnetic_order": "ferromagnetic"}, "notes_on_the_results": {"notes": ["Spin–orbit coupling takes much of r²SCAN+rVV10's gap, so this spectrum, which lacks it, may be far from the real one.", "Every transition is moved up by 0.78 eV, which makes the least direct gap 1.12 eV, as in HSE06. That is also its band gap.", "The transition across r²SCAN+rVV10's least direct gap, at Γ, is weak: its Kane energy 2|p|²/m is 0.42 eV, as a mean over polarisations. That is summed over the 3 transitions within about 0.03 eV of the lowest. The first transition at that point whose mean Kane energy is 1 eV or more lies 0.28 eV higher.", "The polarisations' onsets lie close together: their spread, from where one reaches 1 per μm to where all do, is 0.06 eV.", "Up to 8 eV, the mean ε₂, smoothed by 0.1 eV, has peaks of 6.3 at 1.6 eV, 7.8 at 3.3 eV, 8.0 at 6.0 eV and 7.5 at 6.6 eV.", "Light of 589 nm lies above the direct gap, so the index there is the real part of a complex one, which we haven't tested and which can change fast with the wavelength. The mean index rises by 0.1015 from 656 to 486 nm, for an Abbe number of 20.3, which doesn't count, since the crystal absorbs at or near those wavelengths.", "Sunlight (AM1.5G) offers 43.8 mA/cm² above the band gap of 1.12 eV, of which a film 500 nm thick on a mirror, with no reflection at its front, absorbs 41.0. With only the radiative loss of a perfect absorber with that gap, a film's efficiency would be 31.2%. That is as uncertain as the absorption near the edge.", "The shift exceeds the gap that it corrects, so the strength of the absorption near the edge is uncertain. Where that absorption is strong, the index is uncertain too, even at long wavelengths. In a magnet one shift for all transitions is crude, and those within an ion's own shell, which colour many such crystals, are missing. Its magnetic order, with its orbitals, has less symmetry than the given structure, and so adds to any difference between polarisations. Domains, or warmth, would average that part out. With Np, spin–orbit coupling could lower the edge by anything from almost nothing to about 1.2 eV, and no value from this spectrum is corrected for that. If p, d or f levels of Np form a band edge, spin–orbit coupling mixes them, which can brighten a weak or forbidden transition, though not one that parity forbids. r²SCAN+rVV10 misplaces the f levels of Np, so the transitions from or to them are unreliable.", "The order of its spins splits polarisations that the given structure makes alike, so the spread of the onsets is unsure, and the birefringence may owe something to that order.", "The remaining notes are on the crystal's structure and ground state.", "A distortion to a lower symmetry shifts atoms by up to 0.01 Å, which is averaged out in the structure that is given."]}, "run_times": {"this_property": ["HSE06 single point with band energies, 2 runs (10 atoms, 3×3×3 k-mesh, bands at 4 k-points, spin-polarised): 70 s to 3.9 min each on 16 vCPUs (Intel Xeon).", "PBEsol+U single point, 2 runs (10 atoms, 2×2×2 k-mesh, spin-polarised): 6 to 8 s each on 4 vCPUs (Intel Xeon).", "PBEsol+U search for the lowest filling of the orbitals (10 atoms, 2×2×2 k-mesh, spin-polarised, light settings): 33 s on 4 vCPUs (Intel Xeon).", "r²SCAN+rVV10 single point with independent-particle optics, 2 runs (10 atoms, 196 k-points, spin-polarised): 30 s (1 k-point for the optics, 41 empty bands) and 5.1 min (73 empty bands, k·p interpolation between the k-points) on 16 vCPUs (Intel Xeon).", "Together these used 2.9 vCPU-hours."]}}